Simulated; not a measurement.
{"formula": "Fe4Ir2GaSi", "space_group": "P-4m2", "property": "plasma frequency and Fermi velocity", "method": {"name": "r²SCAN", "program": "The DFT code and BoltzTraP2 26.3.1", "known_error": "In our tests on 28 metals, its plasma frequencies missed the measured ones by 13% in the median and were mostly too high, most of all in the magnets Fe and FeSn, at 1.7 and 2.6 times the measured."}, "notes": ["BoltzTraP2 interpolated the bands from 189 irreducible k-points. The sums over the Fermi surface are at 300 K, without spin–orbit coupling. The plasma frequency is Drude's, unscreened. All electrons are taken to have one mean free path λ, which isn't calculated. Correlations that make electrons heavier are left out.", "These are the figures of the magnetic order that is given, and can change much with that order.", "The remaining notes are on the crystal's structure and ground state.", "r²SCAN puts the magnetic metals Cr, Fe and Co too low in energy beside many of their compounds, so one that has been made can seem unstable, most of all where that element is among its competing phases.", "r²SCAN can give a metal moments that are too large, or that the real one lacks, and can choose the wrong order."], "structure": {"cell": {"a": 4.14, "c": 5.868}, "sites": [["Fe", "1a", 0, 0, 0], ["Fe", "1c", 0.5, 0.5, 0.5], ["Fe", "2g", 0, 0.5, 0.2544], ["Ir", "2g", 0, 0.5, 0.7396], ["Ga", "1b", 0.5, 0.5, 0], ["Si", "1d", 0, 0, 0.5]], "relaxed_in": "r²SCAN", "starting_structure": "a calculated one from the Open Quantum Materials Database"}, "values": {"plasma_frequency_eV": 4.83, "rms_fermi_velocity_1e5_m_per_s": 4.62, "resistivity_times_mean_free_path_1e-16_ohm_m2": 11.5, "lowest_plasma_frequency_eV": 4.75, "highest_plasma_frequency_eV": 4.87, "resistivity_times_mean_free_path_along_best_axis_1e-16_ohm_m2": 11.2, "resistivity_times_mean_free_path_along_worst_axis_1e-16_ohm_m2": 12.1, "spin_polarisation_of_current_percent": 57}, "ground_state": {"method": "r²SCAN", "program": "dft", "energy_above_hull_meV_per_atom": 22, "magnetic_order": "ferromagnetic"}, "notes_on_the_results": {"notes": ["The plasma frequency is 4.87 eV in the ab plane and 4.75 along c, with a root mean square of 4.83.", "The resistivity times λ is 11.2 × 10⁻¹⁶ Ω m² in the ab plane and 12.1 along c, with a harmonic mean of 11.5.", "The mean plasma frequency is 4.27 eV for the majority spin and 2.25 eV for the minority spin, which add in squares. In these sums the two spins have 0.19 and 0.33 states per eV and atom, with root-mean-square velocities of 6.79 and 2.70 × 10⁵ m/s. With one relaxation time, the current's spin polarisation is 57%, in favour of the majority spin."]}, "run_times": {"this_property": ["r²SCAN single point with band energies, 3 runs (8 atoms, 864 k-points, spin-polarised): from 22 s (bands at 84 k-points) to 34 s (bands at 320 k-points) on 16 vCPUs (AMD EPYC), summing to 85 s.", "BoltzTraP2, band interpolation and Boltzmann transport, 2 runs (8 atoms, 10 bands): 14 s (84 irreducible k-points) and 16 s (189 irreducible k-points) on 4 vCPUs (AMD EPYC).", "Together these used 25 vCPU-minutes."]}}